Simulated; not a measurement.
{"formula": "BaBeUN3", "space_group": "P2_1/m", "property": "refractive index and optical absorption", "method": {"name": "r²SCAN by independent particles, moved to HSE06's gap, without excitons, local fields, phonons or spin–orbit coupling", "program": "dft", "known_error": "We have no test on magnets, and in our tests on 54 other crystals with direct gaps over 1.2 eV, it missed the refractive index measured below the gap by 3% on average."}, "notes": ["Spin–orbit coupling, which is left out, splits a partly filled f shell, and may change the gap and this spectrum markedly.", "The onsets share the error of HSE06's gap. We have no test on such magnets, and in our tests on four magnetic dioxides of actinides HSE06 missed the measured gap by 0.3 eV on average.", "The remaining notes are on the crystal's structure and ground state.", "A partly filled 5f shell has several states in r²SCAN, and a calculation can end in one that is up to 0.1 eV per atom above the lowest, with another gap and another ranking of the magnetic orders. In our tests against measurement, r²SCAN bound U₂N₃ too strongly, by 0.12 to 0.15 eV per atom, though it had UN's formation energy right.", "The ground state's moments on uranium are the spins alone, without the orbital moments that spin–orbit coupling brings. The real moments on uranium, and their order, may be quite different, or they may vanish.", "r²SCAN puts the filled 5f levels of uranium too high and the empty ones too low, so the real gap may be much wider than r²SCAN's.", "With spin–orbit coupling a gap in r²SCAN is usually too narrow, so it needn't be nearer the real one than the gap without.", "r²SCAN can choose the wrong magnetic order, or give one to a crystal that really has none."], "caution": "Some of these results are doubtful; see the notes after them.", "structure": {"cell": {"a": 7.421, "b": 3.488, "c": 7.604, "beta": 107}, "sites": [["Ba", "2e", 0.2455, 0.25, 0.1996], ["Be", "2e", 0.6012, 0.25, 0.0664], ["U", "2e", 0.169, 0.25, 0.6745], ["N", "2e", 0.4659, 0.25, 0.8478], ["N", "2e", 0.8409, 0.25, 0.1371], ["N", "2e", 0.8551, 0.25, 0.5292]], "relaxed_in": "r²SCAN", "starting_structure": "a calculated one from the Alexandria database"}, "values": {"refractive_index_at_long_wavelengths": 2.42, "electronic_permittivity": 5.85, "refractive_index_at_589_nm": 2.56, "refractive_index_at_589_nm_by_polarisation": {"at 31° from c": 2.4, "at 51° from a": 2.62, "at 20° from b": 2.64}, "birefringence_at_long_wavelengths": 0.212, "birefringence_at_589_nm": 0.234, "abbe_number": null, "onset_of_direct_absorption_at_1_per_μm_eV": 2.44, "onset_above_band_gap_eV": 0.11, "onset_of_direct_absorption_at_10_per_μm_eV": 4.05, "direct_absorption_at_589_nm_per_μm": 0, "efficiency_of_an_ideal_solar_cell_0.5_μm_thick_by_direct_absorption_percent": 12.8}, "ground_state": {"method": "r²SCAN", "program": "dft", "energy_above_hull_meV_per_atom": 14, "magnetic_order": "antiferromagnetic"}, "notes_on_the_results": {"notes": ["Every transition is moved up by 1.54 eV, which makes the least direct gap 2.37 eV, as in HSE06. The band gap in HSE06 is 2.33 eV, and without phonons nothing is absorbed between the two.", "The transition across r²SCAN's least direct gap is weak: its Kane energy 2|p|²/m is 0.03 eV, as a mean over polarisations. No transition at that point up to 3.0 eV higher has a mean Kane energy of 1 eV.", "Some polarisation reaches 1 per μm at 2.38 eV, and at 2.57 eV all of them do, a spread of 0.19 eV. The first polarisation lies nearly perpendicular to the bc plane and the last nearly perpendicular to the ac plane, 89° apart.", "Up to 9 eV, the mean ε₂, smoothed by 0.1 eV, has peaks of 1.1 at 2.8 eV and 7.0 at 5.6 eV.", "The mean index rises by 0.1599 from 656 to 486 nm, for an Abbe number of 9.7, which doesn't count, since the crystal absorbs at or near those wavelengths.", "Sunlight (AM1.5G) offers 8.5 mA/cm² above the band gap of 2.33 eV, of which a film 500 nm thick on a mirror, with no reflection at its front, absorbs 6.9. With only the radiative loss of a perfect absorber with that gap, a film's efficiency would be 12.8%. That is as uncertain as the absorption near the edge.", "The shift exceeds the gap that it corrects, so the strength of the absorption near the edge is uncertain. Where that absorption is strong, the index is uncertain too, even at long wavelengths. In a magnet one shift for all transitions is crude, and those within an ion's own shell, which colour many such crystals, are missing. With uranium, spin–orbit coupling could lower the edge by anything from almost nothing to about 1.2 eV, and no value from this spectrum is corrected for that. If p, d or f levels of uranium form a band edge, spin–orbit coupling mixes them, which can brighten a weak or forbidden transition, though not one that parity forbids, and can shrink the spread between polarisations. r²SCAN misplaces the f levels of uranium, so the transitions from or to them are unreliable."]}, "run_times": {"this_property": ["HSE06 single point with band energies, 2 runs (24 atoms, 3×3×3 k-mesh, bands at 12 k-points, spin-polarised): 8.8 to 15 min each on 16 vCPUs.", "PBEsol+U single point, 2 runs (24 atoms, 8 k-points, spin-polarised): 25 to 37 s each on 4 vCPUs (Intel Xeon).", "PBEsol+U search for the lowest filling of the orbitals (24 atoms, 8 k-points, spin-polarised, light settings): 33 s on 4 vCPUs (Intel Xeon).", "r²SCAN single point with independent-particle optics, 2 runs (24 atoms, 120 k-points, spin-polarised): 36 s (1 k-point for the optics, 100 empty bands) and 70 min (146 empty bands, k·p interpolation between the k-points) on 16 vCPUs.", "Together these used 25 vCPU-hours."]}}